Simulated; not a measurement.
{"formula": "ScZr3Al2", "space_group": "Pnma", "property": "optical response and colour of a metal", "method": {"name": "r²SCAN", "program": "dft", "known_error": "In our tests on 21 metals, its reflectance near 633 nm missed the measured one by 4 percentage points in the median, but by 19 to 28 in copper, TiN and AuAl₂, and in an earlier test by 38 in VN."}, "notes": ["The spectrum is that of independent particles, without local fields or spin–orbit coupling. The free electrons' damping isn't calculated, but taken as 0.1 eV. The transitions between bands are smeared by 0.1 eV, and their lifetimes, which would smooth peaks and dips, are left out.", "A reflectance is a flat surface's at normal incidence, and the colour is that of its mirror reflection in daylight. They and ε are means over polarisations. The film is free-standing and has that mean ε, and the sunlight is AM1.5G. The sphere is far smaller than the wavelength, and a value for a range is a mean over photon energy.", "The lowest plasmon is taken as the first energy at which ε₁ rises through zero with an ε₂ under 2, or under 5 if that zero is sharp. The strongest peak of energy loss can lie far higher. Over 8 eV ε₁ often grazes zero, so the plasmon can be many eV wide, and another zero could have counted. Its energy hasn't been tested against measurement."], "values": {"unscreened_plasma_energy_of_free_electrons_eV": 2.1, "least_unscreened_plasma_energy_over_polarisations_eV": 1.45, "polarisation_of_plasmon_and_onset": "along b", "lowest_plasmon_eV": 15.49, "interband_onset_eV": null, "reflectance_percent": {"450 nm": 53, "550 nm": 56, "633 nm": 58, "650 nm": 58}, "permittivity_at_633_nm": {"ε1": -1.7, "ε2": 23}, "interband_ε2": {"0.5 eV": 71, "0.75 eV": 52, "1 eV": 40, "1.25 eV": 33, "1.5 eV": 30, "2 eV": 23, "3 eV": 15, "5 eV": 7.3}, "plasmonic_quality_−ε1/ε2_at_633_nm": 0.07, "colour_CIELAB": {"L*": 80, "a*": -1, "b*": 3, "C*": 3}, "sunlight_absorbed_by_an_opaque_piece_percent": 41, "daylight_through_a_10_nm_film_percent": 21, "width_of_hyperbolic_range_eV": 0.0, "absorption_of_a_small_sphere_in_water_um2_per_um3": {"400 to 700 nm": 14, "700 to 1350 nm": 4.4}, "mean_interband_ε2_from_800_to_2500_nm": 43}, "structure": {"cell": {"a": 10.393, "b": 3.188, "c": 15.132}, "sites": [["Sc", "4c", 0.0453, 0.25, 0.0927], ["Zr", "4c", 0.0239, 0.25, 0.4131], ["Zr", "4c", 0.2202, 0.25, 0.9222], ["Zr", "4c", 0.337, 0.25, 0.2484], ["Al", "4c", 0.2112, 0.25, 0.5796], ["Al", "4c", 0.4027, 0.25, 0.7565]], "relaxed_in": "r²SCAN", "starting_structure": "a calculated one from the Alexandria database"}, "ground_state": {"method": "r²SCAN", "program": "dft", "energy_above_hull_meV_per_atom": 85, "magnetic_order": "none", "kind_of_order_is_decided_in_this_method": false}, "notes_on_the_results": {"notes": ["The free electrons' plasma energy is 2.10 eV (1.7 along a, 2.9 along b and 1.4 along c). The plasmon is given for light polarised along b, where the crystal conducts best. That polarisation's ε₁ first rises through zero at 1.18 eV, but with an ε₂ of 33 that is too damped to count as a plasmon. The lowest zero that is sharp, or has little loss, is the plasmon at 15.49 eV.", "For light polarised along b, the ε₂ of the transitions between bands is already over 1 at 0.3 eV, the lowest energy that is looked at, so no onset is given. A clear window, in which it stays under 1 just above the plasmon, is looked for only where the plasmon lies under 5 eV.", "At 633 nm, depending on the polarisation, it reflects 57% along a, 59% along b and 57% along c, a contrast of 3 points by the unrounded values.", "The absorption of a small sphere of it in water has no strong, clear peak between 0.5 and 5 eV, but rises to 72 μm² per μm³ by 5 eV. The sphere's plasmon needs ε₁ near −3.5 and a small ε₂.", "From 0.3 eV, the lowest energy that is looked at, to 1.18 eV, ε₁ is negative for one polarisation and positive for another, and that is the widest of several such stretches. But to count as hyperbolic it has to be larger in size than ε₂ in both, and no such range is 0.05 eV wide. Within that stretch it comes nearest at 0.72 eV, where ε is 2.0 + 57i along a, −9.7 + 57i along b and 10 + 53i along c."]}, "run_times": {"this_property": ["r²SCAN single point with independent-particle optics (24 atoms, 120 k-points, 332 bands, k·p interpolation between the k-points): 3.8 min on 16 vCPUs (Intel Xeon)."]}}